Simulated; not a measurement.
{"series": "N at the O vacancy of amorphous In₃GaZn₂O₈ in a stack of amorphous HfO₂ on amorphous In₃GaZn₂O₈, by its depth at interface 1, amorphous In₃GaZn₂O₈ under amorphous HfO₂", "what_changes": "its depth, and with it the local bonds and strain, which differ from site to site", "about": "These values are gathered from the members' own records, and the series may have further members that aren't given here. A pair of members is compared in the methods that have both. The methods disagree on it if two put it in opposite orders, each by more than any stated margin, and it's otherwise too close to tell if one is within that margin. Signs are counted likewise. A percentage is null where the mean size is within the margin. Agreement between methods doesn't show that they're right.", "quantities": [{"quantity": "the binding energy against the free atoms or radicals, in eV, with the Fermi level at mid-gap in amorphous In₃GaZn₂O₈", "methods_and_checks": ["Plane-wave PAW DFT, with waves that fade out about a cutoff of 510 eV and end at 561, the one k-point (¼, ¼, ¼) and 0.01 eV of Gaussian smearing. The meta-GGA r²SCAN and the screened hybrid HSE06 each relaxed all the atoms, at a fixed lattice. The learned potential PET-MAD proposed the forms. Each defect is in its lowest held charge, and a group such as OH is whole unless a note says otherwise. A layer's band edges are calculated apart, in the same functional on a k-mesh, and lined up by the potential at its inner atoms. They are the bulk material's, and lack a thin layer's confinement, though a monolayer's are those of the lone sheet. A crystal's have r²SCAN's shift from spin–orbit coupling, which nothing else has, and a glass's lie in the tails of its bands. Against 10 measured activation energies of H₂'s reaction with dangling bonds and of the H's loss, with zero-point terms, HSE06 was 0.35 eV off on average (16% of their size). That missed our marks, but beat predicting no change between like cases. The others' mean misses were: HISS 0.36 eV (17%), r²SCAN 0.39 eV (18%). At the Si and Ge of a channel, its barriers counted from H₂ in the gas were on average 0.33 eV too low (21%), and its energies to free an H atom 0.48 eV too high (18%). Some of the measured barriers count from H₂ dissolved in the oxide, which could move that first error by 0.1 eV (6%) either way. Those are all in Si, SiGe, SiC or SiO₂, and no other material's, passivant's or step's energy was checked. r²SCAN's anharmonic X–H stretches were on average 2.6% from 12 measured ones, some of them on free surfaces. That failed our check, as it did no better between like cases than predicting no change. Against 10 measured levels of dangling bonds at Si and SiC under SiO₂, HSE06 was 0.58 eV off on average (28% of the gap). That failed our check, as it did no better between like cases than predicting no change. On Si its +1/0 levels were on average 0.31 eV too low (28%), and its 0/−1 levels 0.13 eV too high (12%). On SiC those of a C adatom over a second-layer C, which may not be the measured centre, were 2.01 eV too high (62%). Against 46 measured levels of main-group defects in bulk crystals, placed in the middle of such stacks' channels, HSE06 gave a value for 43, and was 0.13 eV off on average (7% of the gap). That missed our marks, but beat predicting no change between like cases. Against 24 measured levels of transition metals placed likewise, HSE06 was 0.18 eV off on average (13% of the gap). That passed our check. Against 9 measured levels in insulators, which are less surely assigned, HSE06 gave a value for 7, and was 0.54 eV off on average (8% of the insulator's calculated gap), mostly too low. That missed our marks, but beat predicting no change between like cases. Against 36 measured valence offsets at insulators, HSE06 was 0.73 eV off on average (36% of their size), mostly too low. That missed our marks, but beat predicting no change between like cases. HSE06's isotropic hyperfine couplings were a median of 22% from 9 measured ones. That missed our marks, but beat predicting no change between like cases."], "members": [{"member": "at a depth of 0.5 Å (O257, which was bonded to one Ga, one Hf and one Zn)", "note": "At mid-gap HSE06 has the charge +2 when bare, and +5 with the passivant. In HSE06's charge +5 the passivant has left the vacancy's neighbours, and bonds only to O78 and O191. The vacancy has itself moved or spread, so that charge's energies and levels include a rearrangement, which the bare defect's may lack. In HSE06's charge +4 the passivant has left the vacancy's neighbours, and bonds only to O78 and O191. The vacancy has itself moved or spread, so that charge's energies and levels include a rearrangement, which the bare defect's may lack. In HSE06's charge +3 the passivated vacancy has moved or spread, by the test that the bare one has. Such a charge's energies and levels include that rearrangement. With the passivant: In HSE06 these atoms have left their sites in the clean stack, by up to 3.3 Å: in charge +5, +4 and +3, Ga11 and O201; in charge +2, O201 and O210; in charge −1, Ga11 and Zn51. The energies and levels of such a charge include that rearrangement. With the passivant: In HSE06's charge +5 and +4 the stack has rebonded well beyond the defect, and an atom over 5 Å away has moved by over 1 Å. Its energy and levels include that rearrangement. "}, {"member": "at a depth of 2.9 Å (O227, which was bonded to two Ga and two In)", "note": "At mid-gap HSE06 has the charge +2 when bare, and +4 with the passivant. Bare: In HSE06's charge +2 the atoms that have moved or rebonded reach nearly or right across the cell, so that form may need its own periodic images. In HSE06's charge +5 the passivant has left the vacancy's neighbours, and bonds only to O95 and O85. That charge's energies and levels are those of the open vacancy with the passivant beside it. Bare: In HSE06's charge +2 the stack has rebonded well beyond the defect, and an atom over 5 Å away has moved by over 1 Å. Its energy and levels include that rearrangement. With the passivant: In HSE06 these atoms have left their sites in the clean stack, by up to 1.6 Å: in charge +5, O95; in charge +4, N261 and O95; in charge +3, N261. The energies and levels of such a charge include that rearrangement. With the passivant: In HSE06's charge +5 and +4 the stack has rebonded well beyond the defect, and an atom over 5 Å away has moved by over 1 Å. Its energy and levels include that rearrangement. ", "r²SCAN": 1.6}, {"member": "at a depth of 6.4 Å (O65, which was bonded to two In, one Ga and one Zn)", "note": "At mid-gap HSE06 has the charge +2 when bare, and +4 with the passivant. In HSE06's charge +4 the passivated vacancy has moved or spread, by the test that the bare one has. Such a charge's energies and levels include that rearrangement. With the passivant: In HSE06 these atoms have left their sites in the clean stack, by up to 2.3 Å: in charge +5 and +4, N261 and O121; in charge +3, +2 and +1, N261. The energies and levels of such a charge include that rearrangement. ", "r²SCAN": 1.66}]}, {"quantity": "the energy that passivation takes up, in eV, with atoms exchanged with their elements and the Fermi level at mid-gap in amorphous In₃GaZn₂O₈", "methods_and_checks": ["Plane-wave PAW DFT, with waves that fade out about a cutoff of 510 eV and end at 561, the one k-point (¼, ¼, ¼) and 0.01 eV of Gaussian smearing. The meta-GGA r²SCAN and the screened hybrid HSE06 each relaxed all the atoms, at a fixed lattice. The learned potential PET-MAD proposed the forms. Each defect is in its lowest held charge, and a group such as OH is whole unless a note says otherwise. A layer's band edges are calculated apart, in the same functional on a k-mesh, and lined up by the potential at its inner atoms. They are the bulk material's, and lack a thin layer's confinement, though a monolayer's are those of the lone sheet. A crystal's have r²SCAN's shift from spin–orbit coupling, which nothing else has, and a glass's lie in the tails of its bands. Against 10 measured activation energies of H₂'s reaction with dangling bonds and of the H's loss, with zero-point terms, HSE06 was 0.35 eV off on average (16% of their size). That missed our marks, but beat predicting no change between like cases. The others' mean misses were: HISS 0.36 eV (17%), r²SCAN 0.39 eV (18%). At the Si and Ge of a channel, its barriers counted from H₂ in the gas were on average 0.33 eV too low (21%), and its energies to free an H atom 0.48 eV too high (18%). Some of the measured barriers count from H₂ dissolved in the oxide, which could move that first error by 0.1 eV (6%) either way. Those are all in Si, SiGe, SiC or SiO₂, and no other material's, passivant's or step's energy was checked. r²SCAN's anharmonic X–H stretches were on average 2.6% from 12 measured ones, some of them on free surfaces. That failed our check, as it did no better between like cases than predicting no change. Against 10 measured levels of dangling bonds at Si and SiC under SiO₂, HSE06 was 0.58 eV off on average (28% of the gap). That failed our check, as it did no better between like cases than predicting no change. On Si its +1/0 levels were on average 0.31 eV too low (28%), and its 0/−1 levels 0.13 eV too high (12%). On SiC those of a C adatom over a second-layer C, which may not be the measured centre, were 2.01 eV too high (62%). Against 46 measured levels of main-group defects in bulk crystals, placed in the middle of such stacks' channels, HSE06 gave a value for 43, and was 0.13 eV off on average (7% of the gap). That missed our marks, but beat predicting no change between like cases. Against 24 measured levels of transition metals placed likewise, HSE06 was 0.18 eV off on average (13% of the gap). That passed our check. Against 9 measured levels in insulators, which are less surely assigned, HSE06 gave a value for 7, and was 0.54 eV off on average (8% of the insulator's calculated gap), mostly too low. That missed our marks, but beat predicting no change between like cases. Against 36 measured valence offsets at insulators, HSE06 was 0.73 eV off on average (36% of their size), mostly too low. That missed our marks, but beat predicting no change between like cases. HSE06's isotropic hyperfine couplings were a median of 22% from 9 measured ones. That missed our marks, but beat predicting no change between like cases."], "members": [{"member": "at a depth of 0.5 Å (O257, which was bonded to one Ga, one Hf and one Zn)", "note": "At mid-gap HSE06 has the charge +2 when bare, and +5 with the passivant. In HSE06's charge +5 the passivant has left the vacancy's neighbours, and bonds only to O78 and O191. The vacancy has itself moved or spread, so that charge's energies and levels include a rearrangement, which the bare defect's may lack. In HSE06's charge +4 the passivant has left the vacancy's neighbours, and bonds only to O78 and O191. The vacancy has itself moved or spread, so that charge's energies and levels include a rearrangement, which the bare defect's may lack. In HSE06's charge +3 the passivated vacancy has moved or spread, by the test that the bare one has. Such a charge's energies and levels include that rearrangement. With the passivant: In HSE06 these atoms have left their sites in the clean stack, by up to 3.3 Å: in charge +5, +4 and +3, Ga11 and O201; in charge +2, O201 and O210; in charge −1, Ga11 and Zn51. The energies and levels of such a charge include that rearrangement. With the passivant: In HSE06's charge +5 and +4 the stack has rebonded well beyond the defect, and an atom over 5 Å away has moved by over 1 Å. Its energy and levels include that rearrangement. "}, {"member": "at a depth of 2.9 Å (O227, which was bonded to two Ga and two In)", "note": "At mid-gap HSE06 has the charge +2 when bare, and +4 with the passivant. Bare: In HSE06's charge +2 the atoms that have moved or rebonded reach nearly or right across the cell, so that form may need its own periodic images. In HSE06's charge +5 the passivant has left the vacancy's neighbours, and bonds only to O95 and O85. That charge's energies and levels are those of the open vacancy with the passivant beside it. Bare: In HSE06's charge +2 the stack has rebonded well beyond the defect, and an atom over 5 Å away has moved by over 1 Å. Its energy and levels include that rearrangement. With the passivant: In HSE06 these atoms have left their sites in the clean stack, by up to 1.6 Å: in charge +5, O95; in charge +4, N261 and O95; in charge +3, N261. The energies and levels of such a charge include that rearrangement. With the passivant: In HSE06's charge +5 and +4 the stack has rebonded well beyond the defect, and an atom over 5 Å away has moved by over 1 Å. Its energy and levels include that rearrangement. ", "HSE06": 3.02, "HISS": 2.97, "r²SCAN": 3.19}, {"member": "at a depth of 6.4 Å (O65, which was bonded to two In, one Ga and one Zn)", "note": "At mid-gap HSE06 has the charge +2 when bare, and +4 with the passivant. In HSE06's charge +4 the passivated vacancy has moved or spread, by the test that the bare one has. Such a charge's energies and levels include that rearrangement. With the passivant: In HSE06 these atoms have left their sites in the clean stack, by up to 2.3 Å: in charge +5 and +4, N261 and O121; in charge +3, +2 and +1, N261. The energies and levels of such a charge include that rearrangement. ", "HSE06": 2.85, "HISS": 2.97, "r²SCAN": 3.13}]}, {"quantity": "the level +5/+4 with the passivant, in eV over the valence edge of amorphous In₃GaZn₂O₈"}, {"quantity": "the level +4/+3 with the passivant, in eV over the valence edge of amorphous In₃GaZn₂O₈"}, {"quantity": "the level +3/+2 with the passivant, in eV over the valence edge of amorphous In₃GaZn₂O₈"}, {"quantity": "the level +2/+1 with the passivant, in eV over the valence edge of amorphous In₃GaZn₂O₈"}, {"quantity": "the level +1/0 with the passivant, in eV over the valence edge of amorphous In₃GaZn₂O₈"}, {"quantity": "the level 0/−1 with the passivant, in eV over the valence edge of amorphous In₃GaZn₂O₈"}, {"quantity": "the level +2/−1 with the passivant, in eV over the valence edge of amorphous In₃GaZn₂O₈"}]}